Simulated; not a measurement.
{"material": "amorphous Ba₀.₆Hf₀.₄O₁.₄ on 4H-SiC", "family": "amorphous insulators on GaN and silicon carbide", "design": {"channel": "4H-SiC", "host": "Ba", "guest": "Hf", "share": 0.4, "nitrogen": 0}, "what": "one periodic stack of amorphous Ba₀.₆Hf₀.₄O₁.₄ and 4H-SiC(0001), with two interfaces", "formula": "Ba21Hf14C120H24O61Si120", "method": "Quenched from the melt with the learned potential PET-MAD, and partly relaxed in r²SCAN with the channel's inner planes held. The barriers use this stack's line-up, HSE06 edges for the channel, and dielectric-dependent PBE0 edges for the vibrating glass. The channel is two mirrored halves, whose backs are capped with hydrogen and face each other across a gap.", "check_against_measurements": {"summary": "Barriers for holes were compared with 18 photoemission values from three groups, mostly of simple oxides on GaN. A change of insulator within one group's values was 0.63 eV off, against 1.03 eV for predicting no change, but among the metal oxides alone it was hardly better than predicting no change. Barriers for electrons failed the same check (1.6 eV off, no better than no change), and oxynitrides, the interface's own dipole and the other properties are unchecked.", "properties": {"barrier for holes": {"bar": "missed, with an error in a change of 0.63 eV, where 0.5 was allowed and predicting no change gives 1.03", "least_change_taken_as_resolved": "0.65 eV"}}, "failed": {"barrier for electrons": "an error in a change of 1.63 eV, against a bar of 0.50 and 1.60 for predicting no change"}}, "known_limit": "Against 12 measured cases on GaN and SiC, ten of this method's conduction edges were within about 0.8 eV, as often high as low. MgO's was about 3 eV too low, and that of an oxide of Al and Ti 1.5 eV too high. So a change in the barrier for electrons between insulators was no better than predicting none.", "caveats": ["By our own rule, a cell is partly crystallised if its cations' strongest Bragg peak is over half a perfect crystal's. Glassy ones have 0.15 to 0.4 of it, and some lie between.", "The hybrid's gaps of these glasses can miss those of real films by about 2 eV either way. Silica's is 9.9 eV against a measured 8.9 (Afanas'ev and Stesmans, 2000), and MgO's barriers on GaN are 2.3 eV for holes and 0.1 for electrons, against a measured 1.2 and 2.8 (Supardan and colleagues, 2019)."], "quench_ps": 13.8, "partly_crystallised": false, "strongest_bragg_peak_of_the_cations": 0.263, "barriers_ev": {"electrons": -0.359, "holes": 2.457}, "r2scan_gap_at_one_k_point_ev": 1.078, "largest_force_left_ev_angstrom": 0.504, "structure_from_learned_potential": {"lattice_angstrom": [[9.228, 5.328, 0.0], [-9.228, 5.328, 0.0], [0.0, 0.0, 49.46]], "sites_fractional": [["Si", 0.9969, 0.4968, 0.5546], ["Si", 0.1672, 0.8468, 0.5539], ["Si", 0.001, 0.0003, 0.5425], ["Si", 0.1601, 0.3297, 0.5548], ["Si", 0.3299, 0.6668, 0.5575], ["Si", 0.3363, 0.1694, 0.5553], ["Si", 0.5, 0.5024, 0.5559], ["Si", 0.6712, 0.8319, 0.5556], ["Si", 0.4978, 0.0041, 0.555], ["Si", 0.6654, 0.3338, 0.5563], ["Si", 0.8361, 0.6685, 0.555], ["Si", 0.832, 0.1695, 0.5546], ["C", 0.1646, 0.6707, 0.5433], ["C", 0.3354, 0.0052, 0.5406], ["C", 0.1697, 0.1679, 0.5409], ["C", 0.3299, 0.4998, 0.5428], ["C", 0.5011, 0.8343, 0.5437], ["C", 0.5009, 0.3354, 0.5423], ["C", 0.668, 0.667, 0.5417], ["C", 0.8335, 0.0026, 0.5411], ["C", 0.6659, 0.1684, 0.5418], ["C", 0.8314, 0.4991, 0.5421], ["C", 0.9976, 0.832, 0.5391], ["C", 0.9979, 0.3327, 0.5408], ["Si", 0.1668, 0.6673, 0.5043], ["Si", 0.3345, 0.0012, 0.5032], ["Si", 0.1693, 0.1686, 0.5022], ["Si", 0.3327, 0.5008, 0.5043], ["Si", 0.4994, 0.8326, 0.5045], ["Si", 0.501, 0.3338, 0.504], ["Si", 0.666, 0.6659, 0.5038], ["Si", 0.8314, 0.0002, 0.5022], ["Si", 0.6664, 0.1677, 0.5037], ["Si", 0.8321, 0.499, 0.5038], ["Si", 0.9993, 0.8313, 0.5015], ["Si", 0.9996, 0.334, 0.5032], ["C", 0.1667, 0.5, 0.4905], ["C", 0.3333, 0.8333, 0.4905], ["C", 0.1667, 1.0, 0.4905], ["C", 0.3333, 0.3333, 0.4905], ["C", 0.5, 0.6667, 0.4905], ["C", 0.5, 0.1667, 0.4905], ["C", 0.6667, 0.5, 0.4905], ["C", 0.8333, 0.8333, 0.4905], ["C", 0.6667, 1.0, 0.4905], ["C", 0.8333, 0.3333, 0.4905], ["C", 0.0, 0.6667, 0.4905], ["C", 0.0, 0.1667, 0.4905], ["Si", 0.1667, 0.5, 0.4523], ["Si", 0.3333, 0.8333, 0.4523], ["Si", 0.1667, 1.0, 0.4523], ["Si", 0.3333, 0.3333, 0.4523], ["Si", 0.5, 0.6667, 0.4523], ["Si", 0.5, 0.1667, 0.4523], ["Si", 0.6667, 0.5, 0.4523], ["Si", 0.8333, 0.8333, 0.4523], ["Si", 0.6667, 1.0, 0.4523], ["Si", 0.8333, 0.3333, 0.4523], ["Si", 0.0, 0.6667, 0.4523], ["Si", 0.0, 0.1667, 0.4523], ["C", 0.1667, 0.6667, 0.4395], ["C", 0.3333, 0.0, 0.4395], ["C", 0.1667, 0.1667, 0.4395], ["C", 0.3333, 0.5, 0.4395], ["C", 0.5, 0.8333, 0.4395], ["C", 0.5, 0.3333, 0.4395], ["C", 0.6667, 0.6667, 0.4395], ["C", 0.8333, 0.0, 0.4395], ["C", 0.6667, 0.1667, 0.4395], ["C", 0.8333, 0.5, 0.4395], ["C", 0.0, 0.8333, 0.4395], ["C", 0.0, 0.3333, 0.4395], ["Si", 0.1667, 0.6667, 0.4013], ["Si", 0.3333, 0.0, 0.4013], ["Si", 0.1667, 0.1667, 0.4013], ["Si", 0.3333, 0.5, 0.4013], ["Si", 0.5, 0.8333, 0.4013], ["Si", 0.5, 0.3333, 0.4013], ["Si", 0.6667, 0.6667, 0.4013], ["Si", 0.8333, 0.0, 0.4013], ["Si", 0.6667, 0.1667, 0.4013], ["Si", 0.8333, 0.5, 0.4013], ["Si", 0.0, 0.8333, 0.4013], ["Si", 0.0, 0.3333, 0.4013], ["C", 1.0, 0.5, 0.3887], ["C", 0.1667, 0.8333, 0.3887], ["C", 0.0, 0.0, 0.3887], ["C", 0.1667, 0.3333, 0.3887], ["C", 0.3333, 0.6667, 0.3887], ["C", 0.3333, 0.1667, 0.3887], ["C", 0.5, 0.5, 0.3887], ["C", 0.6667, 0.8333, 0.3887], ["C", 0.5, 1.0, 0.3887], ["C", 0.6667, 0.3333, 0.3887], ["C", 0.8333, 0.6667, 0.3887], ["C", 0.8333, 0.1667, 0.3887], ["Si", 1.0, 0.5, 0.3504], ["Si", 0.1667, 0.8333, 0.3504], ["Si", 0.0, 0.0, 0.3504], ["Si", 0.1667, 0.3333, 0.3504], ["Si", 0.3333, 0.6667, 0.3504], ["Si", 0.3333, 0.1667, 0.3504], ["Si", 0.5, 0.5, 0.3504], ["Si", 0.6667, 0.8333, 0.3504], ["Si", 0.5, 1.0, 0.3504], ["Si", 0.6667, 0.3333, 0.3504], ["Si", 0.8333, 0.6667, 0.3504], ["Si", 0.8333, 0.1667, 0.3504], ["C", 0.1667, 0.6667, 0.3377], ["C", 0.3333, 0.0, 0.3377], ["C", 0.1667, 0.1667, 0.3377], ["C", 0.3333, 0.5, 0.3377], ["C", 0.5, 0.8333, 0.3377], ["C", 0.5, 0.3333, 0.3377], ["C", 0.6667, 0.6667, 0.3377], ["C", 0.8333, 0.0, 0.3377], ["C", 0.6667, 0.1667, 0.3377], ["C", 0.8333, 0.5, 0.3377], ["C", 0.0, 0.8333, 0.3377], ["C", 0.0, 0.3333, 0.3377], ["H", 0.1667, 0.6667, 0.3161], ["H", 0.3333, 0.0, 0.3161], ["H", 0.1667, 0.1667, 0.3161], ["H", 0.3333, 0.5, 0.3161], ["H", 0.5, 0.8333, 0.3161], ["H", 0.5, 0.3333, 0.3161], ["H", 0.6667, 0.6667, 0.3161], ["H", 0.8333, 0.0, 0.3161], ["H", 0.6667, 0.1667, 0.3161], ["H", 0.8333, 0.5, 0.3161], ["H", 0.0, 0.8333, 0.3161], ["H", 0.0, 0.3333, 0.3161], ["Si", 0.0008, 0.505, 0.9991], ["Si", 0.1666, 0.8364, 0.9991], ["Si", 0.0005, 0.0016, 0.0008], ["Si", 0.1562, 0.3317, 0.9991], ["Si", 0.3293, 0.6637, 0.999], ["Si", 0.3298, 0.1745, 0.999], ["Si", 0.4981, 0.5044, 0.9978], ["Si", 0.6673, 0.8331, 0.0114], ["Si", 0.5002, 0.0012, 0.9992], ["Si", 0.665, 0.3327, 0.9972], ["Si", 0.8341, 0.669, 0.9994], ["Si", 0.8248, 0.1597, 0.9995], ["C", 0.1681, 0.6704, 0.0125], ["C", 0.3327, 0.0036, 0.0115], ["C", 0.1626, 0.1686, 0.0131], ["C", 0.3296, 0.4992, 0.0119], ["C", 0.4977, 0.8315, 0.0128], ["C", 0.5007, 0.3385, 0.0115], ["C", 0.6666, 0.6652, 0.0133], ["C", 0.8345, 0.0007, 0.0145], ["C", 0.6634, 0.1663, 0.0127], ["C", 0.832, 0.5016, 0.0115], ["C", 1.0, 0.834, 0.0129], ["C", 0.9917, 0.3326, 0.0123], ["Si", 0.1667, 0.6669, 0.0506], ["Si", 0.3334, 0.0014, 0.0501], ["Si", 0.1666, 0.1674, 0.0508], ["Si", 0.3321, 0.499, 0.0502], ["Si", 0.498, 0.8329, 0.0518], ["Si", 0.5, 0.334, 0.0498], ["Si", 0.6666, 0.6644, 0.0519], ["Si", 0.8351, 0.0018, 0.0524], ["Si", 0.666, 0.1678, 0.0504], ["Si", 0.8331, 0.4997, 0.05], ["Si", 0.0009, 0.8333, 0.0508], ["Si", 0.9982, 0.3336, 0.0503], ["C", 0.1667, 0.5, 0.0635], ["C", 0.3333, 0.8333, 0.0635], ["C", 0.1667, 1.0, 0.0635], ["C", 0.3333, 0.3333, 0.0635], ["C", 0.5, 0.6667, 0.0635], ["C", 0.5, 0.1667, 0.0635], ["C", 0.6667, 0.5, 0.0635], ["C", 0.8333, 0.8333, 0.0635], ["C", 0.6667, 1.0, 0.0635], ["C", 0.8333, 0.3333, 0.0635], ["C", 0.0, 0.6667, 0.0635], ["C", 0.0, 0.1667, 0.0635], ["Si", 0.1667, 0.5, 0.1018], ["Si", 0.3333, 0.8333, 0.1018], ["Si", 0.1667, 1.0, 0.1018], ["Si", 0.3333, 0.3333, 0.1018], ["Si", 0.5, 0.6667, 0.1018], ["Si", 0.5, 0.1667, 0.1018], ["Si", 0.6667, 0.5, 0.1018], ["Si", 0.8333, 0.8333, 0.1018], ["Si", 0.6667, 1.0, 0.1018], ["Si", 0.8333, 0.3333, 0.1018], ["Si", 0.0, 0.6667, 0.1018], ["Si", 0.0, 0.1667, 0.1018], ["C", 0.1667, 0.6667, 0.1146], ["C", 0.3333, 0.0, 0.1146], ["C", 0.1667, 0.1667, 0.1146], ["C", 0.3333, 0.5, 0.1146], ["C", 0.5, 0.8333, 0.1146], ["C", 0.5, 0.3333, 0.1146], ["C", 0.6667, 0.6667, 0.1146], ["C", 0.8333, 0.0, 0.1146], ["C", 0.6667, 0.1667, 0.1146], ["C", 0.8333, 0.5, 0.1146], ["C", 0.0, 0.8333, 0.1146], ["C", 0.0, 0.3333, 0.1146], ["Si", 0.1667, 0.6667, 0.1527], ["Si", 0.3333, 0.0, 0.1527], ["Si", 0.1667, 0.1667, 0.1527], ["Si", 0.3333, 0.5, 0.1527], ["Si", 0.5, 0.8333, 0.1527], ["Si", 0.5, 0.3333, 0.1527], ["Si", 0.6667, 0.6667, 0.1527], ["Si", 0.8333, 0.0, 0.1527], ["Si", 0.6667, 0.1667, 0.1527], ["Si", 0.8333, 0.5, 0.1527], ["Si", 0.0, 0.8333, 0.1527], ["Si", 0.0, 0.3333, 0.1527], ["C", 1.0, 0.5, 0.1653], ["C", 0.1667, 0.8333, 0.1653], ["C", 0.0, 0.0, 0.1653], ["C", 0.1667, 0.3333, 0.1653], ["C", 0.3333, 0.6667, 0.1653], ["C", 0.3333, 0.1667, 0.1653], ["C", 0.5, 0.5, 0.1653], ["C", 0.6667, 0.8333, 0.1653], ["C", 0.5, 1.0, 0.1653], ["C", 0.6667, 0.3333, 0.1653], ["C", 0.8333, 0.6667, 0.1653], ["C", 0.8333, 0.1667, 0.1653], ["Si", 1.0, 0.5, 0.2036], ["Si", 0.1667, 0.8333, 0.2036], ["Si", 0.0, 0.0, 0.2036], ["Si", 0.1667, 0.3333, 0.2036], ["Si", 0.3333, 0.6667, 0.2036], ["Si", 0.3333, 0.1667, 0.2036], ["Si", 0.5, 0.5, 0.2036], ["Si", 0.6667, 0.8333, 0.2036], ["Si", 0.5, 1.0, 0.2036], ["Si", 0.6667, 0.3333, 0.2036], ["Si", 0.8333, 0.6667, 0.2036], ["Si", 0.8333, 0.1667, 0.2036], ["C", 0.1667, 0.6667, 0.2164], ["C", 0.3333, 0.0, 0.2164], ["C", 0.1667, 0.1667, 0.2164], ["C", 0.3333, 0.5, 0.2164], ["C", 0.5, 0.8333, 0.2164], ["C", 0.5, 0.3333, 0.2164], ["C", 0.6667, 0.6667, 0.2164], ["C", 0.8333, 0.0, 0.2164], ["C", 0.6667, 0.1667, 0.2164], ["C", 0.8333, 0.5, 0.2164], ["C", 0.0, 0.8333, 0.2164], ["C", 0.0, 0.3333, 0.2164], ["H", 0.1667, 0.6667, 0.238], ["H", 0.3333, 0.0, 0.238], ["H", 0.1667, 0.1667, 0.238], ["H", 0.3333, 0.5, 0.238], ["H", 0.5, 0.8333, 0.238], ["H", 0.5, 0.3333, 0.238], ["H", 0.6667, 0.6667, 0.238], ["H", 0.8333, 0.0, 0.238], ["H", 0.6667, 0.1667, 0.238], ["H", 0.8333, 0.5, 0.238], ["H", 0.0, 0.8333, 0.238], ["H", 0.0, 0.3333, 0.238], ["Ba", 0.4473, 0.1212, 0.9357], ["Ba", 0.0362, 0.5404, 0.6874], ["O", 0.8884, 0.4895, 0.6396], ["O", 0.513, 0.8138, 0.8312], ["O", 0.905, 0.1513, 0.8964], ["Hf", 0.7609, 0.2482, 0.8131], ["O", 0.8658, 0.6869, 0.5867], ["Ba", 0.8695, 0.8734, 0.7047], ["O", 0.9896, 0.9922, 0.9681], ["O", 0.7716, 0.357, 0.7813], ["O", 0.1028, 0.1141, 0.8595], ["O", 0.5015, 0.9787, 0.9672], ["O", 0.833, 0.8397, 0.9169], ["O", 0.3093, 0.6501, 0.697], ["O", 0.649, 0.1652, 0.6361], ["O", 0.5055, 0.5089, 0.5882], ["O", 0.7314, 0.2721, 0.6967], ["O", 0.6506, 0.6781, 0.8117], ["Hf", 0.505, 0.7264, 0.6837], ["Ba", 0.7349, 0.5562, 0.8961], ["O", 0.598, 0.6768, 0.7123], ["Ba", 0.0868, 0.3726, 0.8657], ["Ba", 0.8624, 0.6097, 0.8057], ["O", 0.0161, 0.6946, 0.9184], ["O", 0.4747, 0.3129, 0.6411], ["Ba", 0.974, 0.0217, 0.6052], ["O", 0.5005, 0.5295, 0.8673], ["Ba", 0.3059, 0.3788, 0.9341], ["O", 0.0154, 0.0805, 0.7427], ["O", 0.9001, 0.3909, 0.8374], ["O", 0.3106, 0.835, 0.9122], ["O", 0.9807, 0.9119, 0.6496], ["Ba", 0.7002, 0.5783, 0.6247], ["Hf", 0.158, 0.8559, 0.891], ["O", 0.7741, 0.9294, 0.8589], ["O", 0.2912, 0.4585, 0.8185], ["O", 0.5072, 0.6349, 0.6505], ["Ba", 0.4131, 0.2523, 0.8543], ["Ba", 0.5906, 0.0397, 0.8748], ["O", 0.155, 0.8327, 0.9655], ["O", 0.3164, 0.9901, 0.6406], ["Ba", 0.3756, 0.9308, 0.8062], ["O", 0.1355, 0.2934, 0.5863], ["Ba", 0.8767, 0.309, 0.9352], ["Hf", 0.8399, 0.3217, 0.615], ["Hf", 0.9839, 0.8443, 0.9435], ["O", 0.3204, 0.19, 0.9669], ["Hf", 0.1041, 0.9455, 0.8336], ["Ba", 0.5411, 0.8685, 0.619], ["Ba", 0.4968, 0.3287, 0.6919], ["O", 0.2828, 0.9614, 0.8594], ["Hf", 0.7683, 0.153, 0.6707], ["O", 0.0842, 0.8007, 0.691], ["Ba", 0.1134, 0.7061, 0.6159], ["O", 0.0197, 0.5276, 0.9664], ["O", 0.1117, 0.7875, 0.8137], ["O", 0.136, 0.3304, 0.9671], ["O", 0.9379, 0.9262, 0.8104], ["O", 0.3409, 0.1817, 0.5882], ["Hf", 0.1619, 0.966, 0.6669], ["O", 0.3205, 0.3383, 0.7313], ["Hf", 0.4664, 0.1601, 0.617], ["O", 0.2626, 0.1011, 0.8115], ["O", 0.7042, 0.8461, 0.5876], ["O", 0.1525, 0.5066, 0.9143], ["Ba", 0.6278, 0.8419, 0.949], ["O", 0.9797, 0.8115, 0.8671], ["O", 0.9277, 0.2462, 0.6428], ["O", 0.2066, 0.1448, 0.6874], ["O", 0.5986, 0.2743, 0.8932], ["O", 0.5736, 0.1582, 0.8309], ["O", 0.8327, 0.686, 0.9666], ["O", 0.0826, 0.3866, 0.7296], ["O", 0.3318, 0.6739, 0.9657], ["O", 0.1273, 0.9952, 0.912], ["Ba", 0.1321, 0.2037, 0.788], ["Hf", 0.9389, 0.9942, 0.886], ["O", 0.6682, 0.3227, 0.9649], ["O", 0.6306, 0.9368, 0.675], ["O", 0.665, 0.3252, 0.5903], ["Hf", 0.119, 0.2265, 0.7158], ["Ba", 0.3477, 0.566, 0.7436], ["Ba", 0.3056, 0.4184, 0.6225], ["O", 0.8277, 0.1628, 0.5873], ["O", 0.5103, 0.5385, 0.9658], ["O", 0.9844, 0.4737, 0.5874], ["O", 0.4868, 0.0191, 0.5876], ["Ba", 0.8183, 0.2192, 0.7413], ["O", 0.3228, 0.6672, 0.5905], ["O", 0.8051, 0.1163, 0.9681], ["O", 0.1566, 0.8873, 0.5845], ["Hf", 0.4711, 0.608, 0.8339], ["Hf", 0.1798, 0.663, 0.9386], ["Hf", 0.7455, 0.8977, 0.8203], ["O", 0.7788, 0.0778, 0.8003], ["O", 0.9123, 0.1385, 0.6961]]}, "structure_after_r2scan": {"lattice_angstrom": [[9.228, 5.328, 0.0], [-9.228, 5.328, 0.0], [0.0, 0.0, 49.46]], "sites_fractional": [["Si", 0.9967, 0.4957, 0.5543], ["Si", 0.1674, 0.8452, 0.5538], ["Si", 0.0011, 0.9989, 0.5434], ["Si", 0.16, 0.3286, 0.5544], ["Si", 0.3298, 0.665, 0.5572], ["Si", 0.3362, 0.1679, 0.5551], ["Si", 0.5007, 0.5016, 0.5556], ["Si", 0.6716, 0.8312, 0.5554], ["Si", 0.4983, 0.0023, 0.5546], ["Si", 0.6659, 0.3323, 0.5558], ["Si", 0.836, 0.6672, 0.5547], ["Si", 0.8322, 0.1684, 0.554], ["C", 0.1646, 0.6694, 0.5433], ["C", 0.3356, 0.0039, 0.5407], ["C", 0.1696, 0.1666, 0.5409], ["C", 0.3304, 0.4986, 0.5429], ["C", 0.5012, 0.8331, 0.5437], ["C", 0.5011, 0.3346, 0.5424], ["C", 0.668, 0.6661, 0.5417], ["C", 0.8336, 0.0014, 0.541], ["C", 0.6659, 0.1672, 0.5417], ["C", 0.8314, 0.498, 0.542], ["C", 0.9978, 0.8313, 0.5392], ["C", 0.9983, 0.3323, 0.5406], ["Si", 0.1668, 0.6672, 0.5043], ["Si", 0.3345, 0.001, 0.5032], ["Si", 0.1689, 0.1679, 0.5022], ["Si", 0.3327, 0.5004, 0.5043], ["Si", 0.4996, 0.8323, 0.5045], ["Si", 0.501, 0.3335, 0.504], ["Si", 0.6662, 0.6658, 0.5038], ["Si", 0.8319, 0.0, 0.5022], ["Si", 0.6664, 0.1676, 0.5036], ["Si", 0.8319, 0.4988, 0.5038], ["Si", 0.9992, 0.8314, 0.5016], ["Si", 0.9997, 0.3338, 0.5031], ["C", 0.1667, 0.5, 0.4905], ["C", 0.3333, 0.8333, 0.4905], ["C", 0.1667, 1.0, 0.4905], ["C", 0.3333, 0.3333, 0.4905], ["C", 0.5, 0.6667, 0.4905], ["C", 0.5, 0.1667, 0.4905], ["C", 0.6667, 0.5, 0.4905], ["C", 0.8333, 0.8333, 0.4905], ["C", 0.6667, 1.0, 0.4905], ["C", 0.8333, 0.3333, 0.4905], ["C", 0.0, 0.6667, 0.4905], ["C", 0.0, 0.1667, 0.4905], ["Si", 0.1667, 0.5, 0.4523], ["Si", 0.3333, 0.8333, 0.4523], ["Si", 0.1667, 1.0, 0.4523], ["Si", 0.3333, 0.3333, 0.4523], ["Si", 0.5, 0.6667, 0.4523], ["Si", 0.5, 0.1667, 0.4523], ["Si", 0.6667, 0.5, 0.4523], ["Si", 0.8333, 0.8333, 0.4523], ["Si", 0.6667, 1.0, 0.4523], ["Si", 0.8333, 0.3333, 0.4523], ["Si", 0.0, 0.6667, 0.4523], ["Si", 0.0, 0.1667, 0.4523], ["C", 0.1667, 0.6667, 0.4395], ["C", 0.3333, 0.0, 0.4395], ["C", 0.1667, 0.1667, 0.4395], ["C", 0.3333, 0.5, 0.4395], ["C", 0.5, 0.8333, 0.4395], ["C", 0.5, 0.3333, 0.4395], ["C", 0.6667, 0.6667, 0.4395], ["C", 0.8333, 0.0, 0.4395], ["C", 0.6667, 0.1667, 0.4395], ["C", 0.8333, 0.5, 0.4395], ["C", 0.0, 0.8333, 0.4395], ["C", 0.0, 0.3333, 0.4395], ["Si", 0.1667, 0.6667, 0.4013], ["Si", 0.3333, 0.0, 0.4013], ["Si", 0.1667, 0.1667, 0.4013], ["Si", 0.3333, 0.5, 0.4013], ["Si", 0.5, 0.8333, 0.4013], ["Si", 0.5, 0.3333, 0.4013], ["Si", 0.6667, 0.6667, 0.4013], ["Si", 0.8333, 0.0, 0.4013], ["Si", 0.6667, 0.1667, 0.4013], ["Si", 0.8333, 0.5, 0.4013], ["Si", 0.0, 0.8333, 0.4013], ["Si", 0.0, 0.3333, 0.4013], ["C", 1.0, 0.5, 0.3887], ["C", 0.1667, 0.8333, 0.3887], ["C", 0.0, 0.0, 0.3887], ["C", 0.1667, 0.3333, 0.3887], ["C", 0.3333, 0.6667, 0.3887], ["C", 0.3333, 0.1667, 0.3887], ["C", 0.5, 0.5, 0.3887], ["C", 0.6667, 0.8333, 0.3887], ["C", 0.5, 1.0, 0.3887], ["C", 0.6667, 0.3333, 0.3887], ["C", 0.8333, 0.6667, 0.3887], ["C", 0.8333, 0.1667, 0.3887], ["Si", 1.0, 0.5, 0.3504], ["Si", 0.1667, 0.8333, 0.3504], ["Si", 0.0, 0.0, 0.3504], ["Si", 0.1667, 0.3333, 0.3504], ["Si", 0.3333, 0.6667, 0.3504], ["Si", 0.3333, 0.1667, 0.3504], ["Si", 0.5, 0.5, 0.3504], ["Si", 0.6667, 0.8333, 0.3504], ["Si", 0.5, 1.0, 0.3504], ["Si", 0.6667, 0.3333, 0.3504], ["Si", 0.8333, 0.6667, 0.3504], ["Si", 0.8333, 0.1667, 0.3504], ["C", 0.1667, 0.6667, 0.3377], ["C", 0.3333, 0.0, 0.3377], ["C", 0.1667, 0.1667, 0.3377], ["C", 0.3333, 0.5, 0.3377], ["C", 0.5, 0.8333, 0.3377], ["C", 0.5, 0.3333, 0.3377], ["C", 0.6667, 0.6667, 0.3377], ["C", 0.8333, 0.0, 0.3377], ["C", 0.6667, 0.1667, 0.3377], ["C", 0.8333, 0.5, 0.3377], ["C", 0.0, 0.8333, 0.3377], ["C", 0.0, 0.3333, 0.3377], ["H", 0.1667, 0.6667, 0.3161], ["H", 0.3333, 0.0, 0.3161], ["H", 0.1667, 0.1667, 0.3161], ["H", 0.3333, 0.5, 0.3161], ["H", 0.5, 0.8333, 0.3161], ["H", 0.5, 0.3333, 0.3161], ["H", 0.6667, 0.6667, 0.3161], ["H", 0.8333, 0.0, 0.3161], ["H", 0.6667, 0.1667, 0.3161], ["H", 0.8333, 0.5, 0.3161], ["H", 0.0, 0.8333, 0.3161], ["H", 0.0, 0.3333, 0.3161], ["Si", 0.0017, 0.5028, 0.9991], ["Si", 0.1686, 0.8348, 0.9994], ["Si", 0.0018, 0.0005, 0.0009], ["Si", 0.1578, 0.3302, 0.9991], ["Si", 0.3316, 0.6624, 0.9996], ["Si", 0.3312, 0.1719, 0.999], ["Si", 0.4989, 0.5012, 0.9974], ["Si", 0.6684, 0.8323, 0.0113], ["Si", 0.502, 0.9991, 0.9995], ["Si", 0.6671, 0.3321, 0.9968], ["Si", 0.8354, 0.6677, 0.999], ["Si", 0.8256, 0.1582, 0.9996], ["C", 0.1688, 0.6684, 0.0124], ["C", 0.3344, 0.0022, 0.0115], ["C", 0.1643, 0.1675, 0.013], ["C", 0.3312, 0.4971, 0.0118], ["C", 0.4988, 0.8301, 0.0133], ["C", 0.5022, 0.3365, 0.0112], ["C", 0.6672, 0.6642, 0.0126], ["C", 0.8356, 0.9994, 0.0144], ["C", 0.6647, 0.1661, 0.0125], ["C", 0.8331, 0.5006, 0.0112], ["C", 0.0011, 0.8327, 0.0127], ["C", 0.993, 0.3312, 0.0121], ["Si", 0.1666, 0.6665, 0.0506], ["Si", 0.3337, 0.0012, 0.0501], ["Si", 0.1668, 0.167, 0.0507], ["Si", 0.3322, 0.4983, 0.0501], ["Si", 0.4983, 0.8327, 0.052], ["Si", 0.5001, 0.3337, 0.0497], ["Si", 0.6666, 0.6643, 0.0518], ["Si", 0.8352, 0.0015, 0.0524], ["Si", 0.6662, 0.1678, 0.0503], ["Si", 0.8334, 0.4997, 0.0499], ["Si", 0.001, 0.8329, 0.0507], ["Si", 0.9981, 0.3333, 0.0503], ["C", 0.1667, 0.5, 0.0635], ["C", 0.3333, 0.8333, 0.0635], ["C", 0.1667, 1.0, 0.0635], ["C", 0.3333, 0.3333, 0.0635], ["C", 0.5, 0.6667, 0.0635], ["C", 0.5, 0.1667, 0.0635], ["C", 0.6667, 0.5, 0.0635], ["C", 0.8333, 0.8333, 0.0635], ["C", 0.6667, 1.0, 0.0635], ["C", 0.8333, 0.3333, 0.0635], ["C", 0.0, 0.6667, 0.0635], ["C", 0.0, 0.1667, 0.0635], ["Si", 0.1667, 0.5, 0.1018], ["Si", 0.3333, 0.8333, 0.1018], ["Si", 0.1667, 1.0, 0.1018], ["Si", 0.3333, 0.3333, 0.1018], ["Si", 0.5, 0.6667, 0.1018], ["Si", 0.5, 0.1667, 0.1018], ["Si", 0.6667, 0.5, 0.1018], ["Si", 0.8333, 0.8333, 0.1018], ["Si", 0.6667, 1.0, 0.1018], ["Si", 0.8333, 0.3333, 0.1018], ["Si", 0.0, 0.6667, 0.1018], ["Si", 0.0, 0.1667, 0.1018], ["C", 0.1667, 0.6667, 0.1146], ["C", 0.3333, 0.0, 0.1146], ["C", 0.1667, 0.1667, 0.1146], ["C", 0.3333, 0.5, 0.1146], ["C", 0.5, 0.8333, 0.1146], ["C", 0.5, 0.3333, 0.1146], ["C", 0.6667, 0.6667, 0.1146], ["C", 0.8333, 0.0, 0.1146], ["C", 0.6667, 0.1667, 0.1146], ["C", 0.8333, 0.5, 0.1146], ["C", 0.0, 0.8333, 0.1146], ["C", 0.0, 0.3333, 0.1146], ["Si", 0.1667, 0.6667, 0.1527], ["Si", 0.3333, 0.0, 0.1527], ["Si", 0.1667, 0.1667, 0.1527], ["Si", 0.3333, 0.5, 0.1527], ["Si", 0.5, 0.8333, 0.1527], ["Si", 0.5, 0.3333, 0.1527], ["Si", 0.6667, 0.6667, 0.1527], ["Si", 0.8333, 0.0, 0.1527], ["Si", 0.6667, 0.1667, 0.1527], ["Si", 0.8333, 0.5, 0.1527], ["Si", 0.0, 0.8333, 0.1527], ["Si", 0.0, 0.3333, 0.1527], ["C", 1.0, 0.5, 0.1653], ["C", 0.1667, 0.8333, 0.1653], ["C", 0.0, 0.0, 0.1653], ["C", 0.1667, 0.3333, 0.1653], ["C", 0.3333, 0.6667, 0.1653], ["C", 0.3333, 0.1667, 0.1653], ["C", 0.5, 0.5, 0.1653], ["C", 0.6667, 0.8333, 0.1653], ["C", 0.5, 1.0, 0.1653], ["C", 0.6667, 0.3333, 0.1653], ["C", 0.8333, 0.6667, 0.1653], ["C", 0.8333, 0.1667, 0.1653], ["Si", 1.0, 0.5, 0.2036], ["Si", 0.1667, 0.8333, 0.2036], ["Si", 0.0, 0.0, 0.2036], ["Si", 0.1667, 0.3333, 0.2036], ["Si", 0.3333, 0.6667, 0.2036], ["Si", 0.3333, 0.1667, 0.2036], ["Si", 0.5, 0.5, 0.2036], ["Si", 0.6667, 0.8333, 0.2036], ["Si", 0.5, 1.0, 0.2036], ["Si", 0.6667, 0.3333, 0.2036], ["Si", 0.8333, 0.6667, 0.2036], ["Si", 0.8333, 0.1667, 0.2036], ["C", 0.1667, 0.6667, 0.2164], ["C", 0.3333, 0.0, 0.2164], ["C", 0.1667, 0.1667, 0.2164], ["C", 0.3333, 0.5, 0.2164], ["C", 0.5, 0.8333, 0.2164], ["C", 0.5, 0.3333, 0.2164], ["C", 0.6667, 0.6667, 0.2164], ["C", 0.8333, 0.0, 0.2164], ["C", 0.6667, 0.1667, 0.2164], ["C", 0.8333, 0.5, 0.2164], ["C", 0.0, 0.8333, 0.2164], ["C", 0.0, 0.3333, 0.2164], ["H", 0.1667, 0.6667, 0.238], ["H", 0.3333, 0.0, 0.238], ["H", 0.1667, 0.1667, 0.238], ["H", 0.3333, 0.5, 0.238], ["H", 0.5, 0.8333, 0.238], ["H", 0.5, 0.3333, 0.238], ["H", 0.6667, 0.6667, 0.238], ["H", 0.8333, 0.0, 0.238], ["H", 0.6667, 0.1667, 0.238], ["H", 0.8333, 0.5, 0.238], ["H", 0.0, 0.8333, 0.238], ["H", 0.0, 0.3333, 0.238], ["Ba", 0.4515, 0.1123, 0.9364], ["Ba", 0.0417, 0.532, 0.6874], ["O", 0.8897, 0.4829, 0.6403], ["O", 0.535, 0.8042, 0.8284], ["O", 0.957, 0.1595, 0.8976], ["Hf", 0.7876, 0.23, 0.8137], ["O", 0.8651, 0.6833, 0.5866], ["Ba", 0.8754, 0.8664, 0.701], ["O", 0.9913, 0.9909, 0.968], ["O", 0.7914, 0.3398, 0.7828], ["O", 0.1288, 0.1068, 0.8584], ["O", 0.5054, 0.9731, 0.9676], ["O", 0.8448, 0.8372, 0.9164], ["O", 0.3186, 0.6507, 0.6999], ["O", 0.6535, 0.1592, 0.6364], ["O", 0.5072, 0.5077, 0.5881], ["O", 0.7459, 0.2671, 0.6966], ["O", 0.6775, 0.6614, 0.8148], ["Hf", 0.5086, 0.7209, 0.6842], ["Ba", 0.7271, 0.5276, 0.9135], ["O", 0.6035, 0.6589, 0.7102], ["Ba", 0.1258, 0.3715, 0.866], ["Ba", 0.8913, 0.5924, 0.8107], ["O", 0.0246, 0.6903, 0.919], ["O", 0.4804, 0.3081, 0.6409], ["Ba", 0.9712, 0.0264, 0.6056], ["O", 0.4691, 0.5064, 0.8662], ["Ba", 0.301, 0.3622, 0.9339], ["O", 0.0217, 0.0669, 0.7413], ["O", 0.9329, 0.3761, 0.8367], ["O", 0.3233, 0.8281, 0.913], ["O", 0.9926, 0.9114, 0.6493], ["Ba", 0.7015, 0.5771, 0.6239], ["Hf", 0.1696, 0.8462, 0.8916], ["O", 0.7967, 0.9356, 0.8587], ["O", 0.3213, 0.4578, 0.8097], ["O", 0.4975, 0.6282, 0.6506], ["Ba", 0.4415, 0.2477, 0.8542], ["Ba", 0.5814, 0.0076, 0.8746], ["O", 0.1601, 0.8305, 0.9656], ["O", 0.3263, 0.9832, 0.6399], ["Ba", 0.402, 0.9269, 0.8029], ["O", 0.1346, 0.2921, 0.586], ["Ba", 0.8951, 0.2995, 0.9348], ["Hf", 0.8414, 0.3184, 0.6143], ["Hf", 0.9956, 0.8471, 0.944], ["O", 0.3218, 0.1831, 0.9667], ["Hf", 0.1322, 0.9379, 0.8334], ["Ba", 0.535, 0.8589, 0.6185], ["Ba", 0.5127, 0.3268, 0.691], ["O", 0.3051, 0.9535, 0.8607], ["Hf", 0.7777, 0.148, 0.6697], ["O", 0.092, 0.7953, 0.69], ["Ba", 0.1147, 0.7014, 0.6153], ["O", 0.0204, 0.5228, 0.9661], ["O", 0.1444, 0.7788, 0.8141], ["O", 0.1369, 0.3276, 0.967], ["O", 0.9609, 0.9102, 0.8108], ["O", 0.342, 0.1793, 0.5884], ["Hf", 0.1741, 0.9614, 0.6661], ["O", 0.3273, 0.32, 0.7328], ["Hf", 0.4714, 0.1566, 0.6159], ["O", 0.2909, 0.0907, 0.8108], ["O", 0.7042, 0.8452, 0.5877], ["O", 0.1629, 0.5039, 0.9151], ["Ba", 0.6328, 0.8367, 0.9501], ["O", 0.0017, 0.806, 0.8661], ["O", 0.9334, 0.2398, 0.6412], ["O", 0.221, 0.1395, 0.6867], ["O", 0.6096, 0.2632, 0.895], ["O", 0.5993, 0.141, 0.8314], ["O", 0.8364, 0.6842, 0.9657], ["O", 0.0942, 0.3749, 0.7298], ["O", 0.338, 0.6714, 0.9663], ["O", 0.1414, 0.9896, 0.9119], ["Ba", 0.1537, 0.1881, 0.7861], ["Hf", 0.9631, 0.9906, 0.8855], ["O", 0.6731, 0.3261, 0.9641], ["O", 0.6456, 0.9308, 0.6756], ["O", 0.6658, 0.322, 0.5902], ["Hf", 0.13, 0.2157, 0.7151], ["Ba", 0.358, 0.5498, 0.7454], ["Ba", 0.3074, 0.4069, 0.6216], ["O", 0.8274, 0.1614, 0.5868], ["O", 0.5126, 0.53, 0.9649], ["O", 0.9827, 0.4715, 0.5872], ["O", 0.4899, 0.0167, 0.5874], ["Ba", 0.8326, 0.2058, 0.7409], ["O", 0.3221, 0.6635, 0.5902], ["O", 0.8059, 0.1128, 0.9682], ["O", 0.1583, 0.8837, 0.5847], ["Hf", 0.4835, 0.5954, 0.8311], ["Hf", 0.1866, 0.6573, 0.9397], ["Hf", 0.7695, 0.8848, 0.8208], ["O", 0.8046, 0.0621, 0.7993], ["O", 0.929, 0.1374, 0.6942]]}, "definitions": "The barrier for holes is the channel's valence edge less the insulator's, and that for electrons is the insulator's conduction edge less the channel's. By our own rule, the glass's valence edge passes over one filled level for every 20 anions, which in oxides usually puts it 0.2 to 0.7 eV under the highest, and with nitrogen can put it further. Its conduction edge passes over up to as many empty levels that are spread over fewer than ten atoms.", "run_times": ["r²SCAN and HSE06 on the channel's crystal (8 atoms): 8 s on 16 vCPUs (Intel Xeon).", "melt, quench and vibrations of the glass with PET-MAD, 6 runs (96 atoms): 1,616 to 1,726 s each on 4 vCPUs (AMD EPYC).", "r²SCAN relaxation of the glass in the DFT code, 6 runs (96 atoms): 256 to 1,363 s each on 16 vCPUs (AMD EPYC, Intel Xeon).", "levels of the glass in the DFT code, once with HSE06 and twice with dielectric-dependent PBE0, 6 runs (96 atoms): 517 to 951 s each on 16 vCPUs (AMD EPYC).", "melt and quench of the insulator on the channel with PET-MAD, 10 runs (264 atoms): 1,079 to 1,382 s each on 16 vCPUs (AMD EPYC).", "r²SCAN relaxation of the stack in the DFT code, 10 runs (360 atoms): 238 to 875 s each on 16 vCPUs (Intel Xeon)."]}